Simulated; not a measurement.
{"formula": "SrAg4Al4", "space_group": "I4/m", "property": "orbital make-up of the electronic states", "method": {"name": "r²SCAN, with Löwdin's projections of the states", "program": "our DFT code", "known_error": "In our tests on 61 crystals, our DFT code and VASP agreed within 0.05 eV on a centre and 1 point on a share nine times in ten, but another choice of orbitals often changes a share by 10 to 60% of itself, and typically moves a centre by 0.1 eV, or by 0.3 for an early metal's d and 0.7 for a metal's p."}, "notes": ["Our DFT code projects the states on free atoms' orbitals, made orthogonal by Löwdin's method, and our own script averages over energy, so counts and shares are approximate.", "A shell's centre is the mean energy of the middle 80% of its filled states, over all its element's atoms, and its marks are the means around their 10% and 90% points. Its count includes its share of the bonds, so a formally empty shell has one too.", "Energies are from the Fermi level, and states are counted down to −12 eV, or −17 for Al 3p. A shell may have gaps between its marks, so its centre is a mean and needn't be a level. Weight in a distant band can pull a mark far out, and the centre too.", "Densities of states are of both spins, and are converged to about 5%, except beside narrow peaks and in dips. Those at the Fermi level are averaged over about 0.1 eV, so beside a steep edge they take in its tail.", "The rest of the states lies in shells that aren't named, such as most elements' outer s, or in no orbital, as between the atoms. Most metals' empty p shells aren't projected on, so their neighbours' counts and shares take in part of that weight.", "The empty d shell of Sr is projected on for the shares, and not for the counts.", "The d shell of Sr is wide enough to take in part of the neighbours' states, so its weight at the Fermi level can be too high."], "structure": {"cell": {"a": 8.893, "c": 4.774}, "sites": [["Sr", "2a", 0, 0, 0], ["Ag", "8h", 0.2032, 0.3255, 0], ["Al", "8h", 0.1049, 0.6068, 0]], "relaxed_in": "r²SCAN", "starting_structure": "a calculated one from the Alexandria database"}, "values": {"filled_shells": {"Ag 4d": {"electrons_per_atom": 9.8, "centre_eV": -5.94, "lower_mark_eV": -7.0, "upper_mark_eV": -5.0}, "Al 3p": {"electrons_per_atom": 2.6, "centre_eV": -3.57, "lower_mark_eV": -7.6, "upper_mark_eV": -0.8}}, "states_at_the_fermi_level_per_eV_per_atom": 0.18, "mean_states_per_eV_per_atom_in_ranges_from_the_fermi_level": {"−1.5 to 0 eV": 0.27, "−0.3 to 0 eV": 0.13, "0 to 0.3 eV": 0.26, "0 to 1.5 eV": 0.37}, "shares_at_the_fermi_level_percent": {"Al 3p": 45, "Sr 4d": 20, "Ag 4d": 6, "the rest": 28}, "states_at_the_fermi_level_per_eV_per_atom_of_its_element": {"Sr 4d": 0.33, "Ag 4d": 0.024, "Al 3p": 0.18}}, "ground_state": {"method": "r²SCAN", "program": "our DFT code", "energy_above_hull_meV_per_atom": 34, "magnetic_order": "none"}, "notes_on_the_results": {"notes": ["Within 1.5 eV of the Fermi level the density of states, per eV and atom and averaged over about 0.1 eV, is highest (0.46) at +1.35 eV. Within 1.5 eV of the Fermi level it is lowest (0.12) at −0.15 eV."]}, "run_times": {"this_property": ["Our DFT code, r²SCAN single point with density of states, 2 runs (9 atoms, 9×9×9 k-mesh, 16×16×16 k-mesh for the density of states): 33 to 39 s each on 16 vCPUs (AMD EPYC).", "Of these, the runs added for the analysis of the shells (methods run: r²SCAN) used 10 vCPU-minutes.", "Of these, the runs added for the analysis of the Fermi level (methods run: r²SCAN) used 8.8 vCPU-minutes.", "A calculation may also rest on runs that weren't added for it."]}}